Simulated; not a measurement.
{"formula": "K2NaPuBr6", "space_group": "P2_1/c", "property": "magnetic ground state among collinear orders", "method": {"name": "r²SCAN+U (U = 1 eV on Pu)", "program": "dft", "known_error": "Our tests don't give its error for the magnetic order of a compound of Np or Pu, and it can choose the wrong order, or give one to a crystal that really has none."}, "notes": ["The moments are spins alone, and a site's is that within a sphere whose radius is about 0.4 of its atom's shortest bond.", "The values with spin–orbit coupling rest on a further run, with no atom moved and the spins started along c. All the others leave it out. A small change in an actinide's spin doesn't show that the coupling matters little.", "The moments on plutonium are the spins alone, without the orbital moment, which opposes the spin and is usually as large or larger. The real moments on plutonium, and their order, may be quite different, or they may vanish. With five 5f electrons plutonium's real moment is about 1 μB at most, and with six it is zero, so a larger spin here doesn't mean a larger real moment.", "This is the lowest state found from six collinear starts.", "With spin–orbit coupling a gap in r²SCAN+U is usually too narrow, so it needn't be nearer the real one than the gap without."], "caution": "Some of these results are doubtful; see the notes after them.", "structure": {"cell": {"a": 7.604, "b": 8.139, "c": 13.262, "beta": 123.75}, "sites": [["K", "4e", 0.2156, 0.0832, 0.7464], ["Na", "2a", 0, 0, 0], ["Pu", "2d", 0.5, 0, 0.5], ["Br", "4e", 0.1344, 0.1915, 0.4428], ["Br", "4e", 0.2593, 0.7006, 0.4413], ["Br", "4e", 0.368, 0.0351, 0.2518]], "relaxed_in": "r²SCAN+U (U = 1 eV on Pu)", "starting_structure": "a calculated one from the Alexandria database"}, "values": {"magnetic_order": "ferromagnetic", "kind_of_order_is_decided_in_this_method": false, "net_moment_μB_per_formula_unit": 5.0, "magnetisation_T": 0.17, "site_moments_μB": {"Pu": 4.81}, "with_spin_orbit": {"sizes_of_spin_moments_μB": {"Pu": 4.64}, "net_spin_moment_μB_per_formula_unit": 4.85}, "without_it_on_the_same_k_points": {"sizes_of_spin_moments_μB": {"Pu": 4.81}, "net_spin_moment_μB_per_formula_unit": 5.0}}, "ground_state": {"method": "r²SCAN+U", "program": "dft", "energy_above_hull_meV_per_atom": 15}, "notes_on_the_results": {"notes": ["The magnetic order is undecided, since the lowest states are too close to rank with confidence. One of them has opposed spins and no net moment, and the values are for another. The spins lie 7.6 Å or more apart and hardly couple, so they would be paramagnetic at all but the lowest temperatures.", "The electrons with a U may settle in several states, and this is the lowest that a search found in this cell."]}}